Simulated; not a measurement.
{"formula": "La2RuRh3Sb4", "space_group": "P-4m2", "property": "relaxed structure and formation energy", "method": {"name": "r²SCAN", "program": "dft", "known_error": "On compounds other than oxides and halides in our tests, it missed measured formation enthalpies by 0.06 eV per atom and volumes by 1.6% on average. Its competing phases and elements may have used any of our builds. Put on one zero, their energies agreed within 0.13 meV per atom in nine of ten, but about one magnetic run in fifty ended in another state."}, "notes": ["A learned potential took the relaxation's first steps, and DFT finished it. No distortion of lower symmetry was looked for, except any that an order of spins or orbitals brings, so the crystal may be unstable against one.", "The values with spin–orbit coupling rest on a further run, with no atom moved. All the others leave it out.", "The hull is built from a list of measured and predicted phases of these elements, in the same method. Most of those were relaxed by a learned potential and then loosely by DFT, which in a few left the potential's cell as it was.", "In our tests the cohesive energies of 22 transition metals missed by 0.4 eV per atom on average, and a compound carries its elements' errors in proportion.", "The states at the Fermi level are averaged over about 0.1 eV.", "A label such as Rh1 counts that element's sites, in the structure's order.", "Our list of phases has no other structure of this formula, so none was compared."], "structure": {"cell": {"a": 4.527, "c": 10.574}, "sites": [["La", "2g", 0, 0.5, 0.2491], ["Ru", "1a", 0, 0, 0], ["Rh", "1b", 0.5, 0.5, 0], ["Rh", "2g", 0, 0.5, 0.623], ["Sb", "1c", 0.5, 0.5, 0.5], ["Sb", "1d", 0, 0, 0.5], ["Sb", "2g", 0, 0.5, 0.8689]], "relaxed_in": "r²SCAN", "before_relaxation": {"source": "a calculated one from the Alexandria database", "space_group": "P-4m2", "cell": {"a": 4.541, "c": 10.654}, "sites": [["La", "2g", 0, 0.5, 0.2475], ["Ru", "1a", 0, 0, 0], ["Rh", "1b", 0.5, 0.5, 0], ["Rh", "2g", 0, 0.5, 0.6249], ["Sb", "1c", 0.5, 0.5, 0.5], ["Sb", "1d", 0, 0, 0.5], ["Sb", "2g", 0, 0.5, 0.8688]]}}, "values": {"formation_energy_eV_per_atom": -0.873, "energy_above_hull_meV_per_atom": 18, "cohesive_energy_eV_per_atom": 4.94, "band_gap_eV": 0.0, "states_at_fermi_level_per_eV_per_atom": 0.59, "unenhanced_sommerfeld_coefficient_mJ_per_K2_per_mol_of_atoms": 1.4, "density_g_per_cm3": 9.0, "volume_Å3_per_atom": 21.67, "magnetic_order": "none", "formation_energy_with_spin_orbit_eV_per_atom": -0.869, "band_gap_with_spin_orbit_eV": 0.0, "states_at_fermi_level_with_spin_orbit_per_eV_per_atom": 0.59, "dimensions_of_bonding": 3, "is_polar": false, "nearest_neighbours_Å": {"Rh–Sb": 2.6, "Ru–Sb": 2.65, "La–Sb": 3.44}, "neighbours": {"La": "8 Sb (4 at 3.44 and 4 at 3.49 Å), 2 Ru at 3.47 Å and 6 Rh (2 at 3.47 and 4 at 3.48 Å) [1 more Sb at 4.02 Å]", "Ru": "4 Sb at 2.65 Å, 4 Rh at 3.20 Å and 4 La at 3.47 Å", "Rh1": "4 Sb at 2.65 Å, 4 Ru at 3.20 Å and 4 La at 3.47 Å", "Rh2": "5 Sb (1 at 2.60 and 4 at 2.61 Å) and 4 La at 3.48 Å", "Sb1 and Sb2": "4 Rh at 2.61 Å, 4 Sb at 3.20 Å and 4 La at 3.49 Å", "Sb3": "3 Rh (1 at 2.60 and 2 at 2.65 Å), 2 Ru at 2.65 Å and 4 La at 3.44 Å [1 more La at 4.02 Å]"}, "lowest_mixture_of_other_formulas": [{"formula": "La2Rh3Sb4", "space_group": "Pnma", "share_of_atoms": 0.9, "formation_energy_eV_per_atom": -0.991, "structure_is_by_analogy": true}, {"formula": "Ru", "share_of_atoms": 0.1}], "energy_above_that_mixture_meV_per_atom": 18}, "notes_on_the_results": {"notes": ["The formation energy is relative to double hcp La, hcp Ru, fcc Rh and rhombohedral Sb.", "No lower state came from starting with parallel or opposed spins."]}, "run_times": {"relaxation_and_ground_state": ["The learned potential PET-MAD, first guess at the structure, which DFT may not use (10 atoms): 12 s on 4 vCPUs (Intel Xeon).", "r²SCAN single point, 8 runs: from 14 s (10 atoms, 144 k-points, light settings) to 71 s (20 atoms, 72 k-points, spin-polarised, light settings) on 4 vCPUs (AMD EPYC), summing to 4.5 min.", "r²SCAN single point (20 atoms, 72 k-points, spin-polarised, light settings): 28 s on 16 vCPUs (AMD EPYC).", "r²SCAN relaxation, 2 runs (10 atoms, 6 steps): 16 s (192 k-points) and 21 s (384 k-points) on 16 vCPUs (AMD EPYC).", "r²SCAN single point with band energies (10 atoms, 196 k-points, bands at 121 k-points): 14 s on 16 vCPUs (AMD EPYC).", "r²SCAN single point with density of states (10 atoms, 147 k-points, 1,176-point k-mesh for the density of states): 13 s on 16 vCPUs (AMD EPYC).", "r²SCAN+SOC single point with density of states (10 atoms, 147 k-points, 1,176-point k-mesh for the density of states): 48 s on 16 vCPUs (AMD EPYC).", "Together these used 56 vCPU-minutes."]}}